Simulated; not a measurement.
{"formula": "EuVO4", "space_group": "I4_1/a", "property": "Mössbauer parameters", "of": {"nucleus": "151Eu"}, "method": {"name": "r²SCAN", "program": "dft", "known_error": "In our tests its isomer shifts missed 26 measured ones by 1.3 mm/s on average, of a range of 14."}, "notes": ["The parameters are for atoms at rest. Velocities are for the γ ray of 21.54 keV. The coupling is eQVzz, for the ground level's tabulated quadrupole moment Q of +903 mb (Stone, IAEA, INDC(NDS)-0833, 2021).", "The isomer shift is against EuF₃, from the density at the nucleus by a straight line that is fitted to the measured shifts of 26 sites. It spreads the shifts of Eu(II) about half as widely again as they are measured. For Eu(III) it has held only in oxides and a fluoride. Beside Cl and Br, r²SCAN left that ion partly divalent, and its shift 4 mm/s too low. We haven't compared this nucleus's calculated couplings with measured ones.", "Spin–orbit coupling is left out, which can move the gradients at and beside Eu. In our tests it moved some heavy elements' by next to nothing, and Bi's in Bi₂Se₃ by over half.", "The gradients are those of the magnetic state, whose order, uneven filling of the orbitals or slight distortion can give a site a gradient or an asymmetry that the structure's symmetry forbids.", "The line was fitted to shifts from −13.6 to +0.8 mm/s, so one outside that range may be further off.", "The remaining notes are on the crystal's structure and ground state.", "A real form can lie above another if it is made at high pressure or temperature. DFT can also misrank two forms, as r²SCAN puts rutile above anatase, and hcp Co above bcc.", "r²SCAN puts Eu's filled 4f levels too high, which narrows the gap of a compound of divalent Eu or closes it, and its volume can be 5% too small. It also binds trivalent Eu too weakly, by about 0.6 eV for each Eu atom beyond its usual error, in our test against measurement.", "Beside the open 4f shell of trivalent Ce, Eu or Yb, the gap in r²SCAN usually opens at the 4f levels, and was 4 to 8 times too narrow in our tests on five oxides.", "r²SCAN can choose the wrong magnetic order, or give one to a crystal that really has none."], "caution": "The crystal's structure or ground state is in some doubt; see the notes after the results.", "structure": {"origin_choice": 2, "cell": {"a": 5.094, "c": 11.4}, "sites": [["Eu", "4a", 0, 0.25, 0.125], ["V", "4b", 0, 0.25, 0.625], ["O", "16f", 0.1404, 0.0007, 0.7054]], "relaxed_in": "r²SCAN", "starting_structure": "a calculated one from the Materials Project"}, "values": {"sites": {"Eu": {"isomer_shift_mm_per_s": 1.4, "quadrupole_coupling_mm_per_s": null}}}, "ground_state": {"method": "r²SCAN", "program": "dft", "energy_above_hull_meV_per_atom": 12, "magnetic_order": "ferromagnetic", "kind_of_order_is_decided_in_this_method": false}, "notes_on_the_results": {"notes": ["At Eu the calculation gives a quadrupole coupling eQVzz of −10.34 mm/s, from Vzz = −8.22 along c and η = 0, with Vzz in 10²¹ V/m².", "No quadrupole coupling is given as a value, since the f shell isn't half full, and this calculation can't be relied on for which of its orbitals are filled.", "No hyperfine field is given, since in our tests at Eu and Gd its contact part was 3 to 8 times the whole measured field.", "The remaining notes are on the crystal's structure and ground state.", "The crystal lies 12 meV per atom above another structure of this formula, one from the Materials Project in space group I4_1/amd.", "Its Eu has a moment of about 6 μB, which marks it as trivalent, or nearly so. The real trivalent ion has no moment in its ground state, since its orbital moment, which is left out here, cancels its spin. r²SCAN also puts its one empty majority-spin 4f level at or just above the Fermi level, which closes any real gap or makes it far too narrow.", "The magnetic order is undecided, since the lowest states are too close to rank with confidence.", "The gap depends on the order: in r²SCAN and on the same k-points, another state, with opposed spins and no net moment, has a gap that is 0.08 eV wider."]}, "run_times": {"this_property": ["r²SCAN single point with electric field gradients (12 atoms, 256 k-points, spin-polarised): 71 s on 4 vCPUs (AMD EPYC)."]}}